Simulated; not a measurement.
{"material": "A free film of α (corundum, R-3c) Al2O3 with (01-12) faces, 8 layers of cations thick, in a 2×2 cell, at its crystal's own lattice, bare, doped with 1 × (1 La for Al) in the cell", "series": ["A free film of α (corundum, R-3c) Al2O3 with (01-12) faces, 8 layers of cations thick, in a 2×2 cell, at its crystal's own lattice, bare, doped with 1 × (a dopant's neutral group) in the cell. What changes is the dopant."], "method": "Plane-wave PAW DFT in VASP 6.6.1, with static nuclei and a 600 eV cutoff, on a neutral periodic film of Al63LaO96 with 14 Å of vacuum and a dipole correction. It was cut from the crystal's r²SCAN+rVV10 structure (indexed on a cell of 4.750, 4.750 and 12.963 Å at 90.0°, 90.0° and 120.0°), with a face of 9.499 × 10.235 Å at 90.0°. Energies are on a 2×1 k-mesh that is shifted off Γ. There is no vibrational energy, substrate or electrode. The cell has 64 cation sites, 8 in each layer, so the dopants aren't dilute. At each depth the learned potential PET-MAD, with an electrostatic term of ours, searched their sites and surroundings, from the undoped film's r²SCAN+rVV10 structure. The dopants stay in the named layers of cations, or for an anion beside them, and anything that only balances their charge may lie about a layer further. The middle is only 3 layers under a face's, so it isn't the bulk. It is both central layers, which dopants may share, so the sign of the vacuum's step there can depend on which the search took. r²SCAN+rVV10 relaxed the lowest few, with every atom free and steps from PET-MAD, and the other functionals' values are single points on the lowest that keeps the phase, or failing that the lowest. For the solution energy the undoped film takes up 1 cation of hexagonal La2O3 and gives off 1 cation of corundum. By our own mark, a doped film keeps its phase if the bonds of the half of its cations that lie furthest from the dopants are, as vectors, within 0.16 Å of the undoped film's on average.", "known_errors": ["r²SCAN+rVV10's segregation energies, against 4 estimated from annealed surfaces (Y in ZrO2 and Al2O3, Ca in MgO and Mg in Al2O3): 143% off on average (our mark is 50%), and 3 are too large in size; 4 of 4 have the right sign. This missed our marks. Their trends across dopants, and the solution energies, are unchecked.", "The crystals' ionisation energies in HSE06, one-shot or self-consistent, against 9 from photoemission on oxides and GaN: 7% off on average (our mark is 10%), and 3 are too large in size; the changes between them are 71% off (mark 50%), and 24 of 27 go the right way. This missed our marks.", "A search with twice the effort, from another seed, found a lower form, by over 0.05 eV a cell, in 3 of 35 of the dopants' depths that keep their phase. The largest gain was 1.05 eV a cell, or 70% of their mean solution energy.", "In PBEsol, Quantum ESPRESSO's energies for each area differ from VASP's by 1.1% on average, in 82 of our bare films.", "On average over the 27 of our bare Al2O3 films that had both, one-shot HSE06 differs from self-consistent HSE06 by 0.2% in the energy for each area, +0.06 eV (+0.8%) in the ionisation energy and -0.01 eV (-0.2%) in the gap.", "A dopant's own empty level may be further off. One-shot gaps are wider than self-consistent ones by 10% in TiO2, 32% in CeO2, and within 5% of them in our other compounds that had both.", "A doped film often has several nearly tied forms, and which is lowest can change the vacuum's step by 1 eV, or as much as its whole size."], "thickness_at_the_crystal's_density_nm": 1.39, "segregation_energy_eV_per_La": {"about": "The film's energy with the dopants there, over that with them in its middle.", "in the top layer": {"r²SCAN+rVV10": -4.894, "r²SCAN": -4.947, "PBEsol": -4.346, "LDA": -4.314, "methods_agree_on_the_sign": "yes"}, "in the second layer": {"r²SCAN+rVV10": -1.056, "r²SCAN": -1.065, "PBEsol": -0.971, "LDA": -1.009, "methods_agree_on_the_sign": "yes"}}, "about_the_sites": "Coordinations are Hoppe's effective ones, with their weighted bond lengths, and charges are Bader's.", "with_the_dopants": {"in the top layer": {"search": "PET-MAD relaxed 174 starts, of which 0 left the phase, and r²SCAN+rVV10 relaxed 1.", "r²SCAN+rVV10_change_in_the_bonds_far_from_them_A": 0.0, "that_change_in_each_layer_from_the_top_A": [0.19, 0.07, 0.02, 0.01, 0.0, 0.0, 0.0, 0.0], "solution_energy_eV_per_La": {"r²SCAN+rVV10": -0.626, "r²SCAN": -0.594, "PBEsol": -0.494, "LDA": -0.599, "methods_agree_on_the_sign": "yes"}, "change_from_the_undoped_film_in_the_top's_vacuum_over_the_bottom's_eV": {"r²SCAN+rVV10": -1.32, "r²SCAN": -1.32, "PBEsol": -1.24, "LDA": -1.25}, "r²SCAN+rVV10_sites": [{"what": "La", "depth_under_the_top_layer_A": -0.94, "coordination": 3.8, "bond_A": 2.262, "bader_charge_e": 2.12}]}, "in the second layer": {"search": "PET-MAD relaxed 174 starts, of which 0 left the phase, and r²SCAN+rVV10 relaxed 1.", "r²SCAN+rVV10_change_in_the_bonds_far_from_them_A": 0.01, "that_change_in_each_layer_from_the_top_A": [0.14, 0.18, 0.08, 0.05, 0.02, 0.01, 0.0, 0.0], "solution_energy_eV_per_La": {"r²SCAN+rVV10": 3.212, "r²SCAN": 3.289, "PBEsol": 2.88, "LDA": 2.706, "methods_agree_on_the_sign": "yes"}, "change_from_the_undoped_film_in_the_top's_vacuum_over_the_bottom's_eV": {"r²SCAN+rVV10": 0.17, "r²SCAN": 0.17, "PBEsol": 0.15, "LDA": 0.15}, "r²SCAN+rVV10_sites": [{"what": "La", "depth_under_the_top_layer_A": 1.48, "coordination": 6.2, "bond_A": 2.324, "bader_charge_e": 2.04}]}, "in the middle": {"search": "PET-MAD relaxed 174 starts, of which 0 left the phase, and r²SCAN+rVV10 relaxed 1.", "r²SCAN+rVV10_change_in_the_bonds_far_from_them_A": 0.03, "that_change_in_each_layer_from_the_top_A": [0.01, 0.02, 0.05, 0.09, 0.15, 0.09, 0.03, 0.02], "solution_energy_eV_per_La": {"r²SCAN+rVV10": 4.268, "r²SCAN": 4.353, "PBEsol": 3.851, "LDA": 3.715, "methods_agree_on_the_sign": "yes"}, "change_from_the_undoped_film_in_the_top's_vacuum_over_the_bottom's_eV": {"r²SCAN+rVV10": -0.3, "r²SCAN": -0.3, "PBEsol": -0.28, "LDA": -0.29}, "r²SCAN+rVV10_sites": [{"what": "La", "depth_under_the_top_layer_A": 6.61, "coordination": 5.3, "bond_A": 2.245, "bader_charge_e": 2.05}]}}, "r²SCAN+rVV10_structure_with_the_dopants_in_the_top_layer": {"cell_A": [[9.499, 0.0, 0.0], [0.0, 10.235, 0.0], [0.0, 0.0, 27.1]], "fractional_positions": {"La": "0.7621 0.6198 0.7418", "O": "0.5586 0.5383 0.7243; 0.6615 0.8084 0.7234; 0.0734 0.5462 0.7194; 0.1694 0.7954 0.7187; 0.6700 0.2980 0.7186; 0.0802 0.0466 0.7183; 0.5763 0.0520 0.7179; 0.1692 0.2959 0.7177; 0.4016 0.7392 0.6848; 0.8458 0.9872 0.6845; 0.9077 0.7451 0.6844; 0.3455 0.9891 0.6841; 0.9013 0.2347 0.6837; 0.4001 0.2381 0.6833; 0.3420 0.4886 0.6827; 0.8544 0.4781 0.6818; 0.6715 0.6739 0.6412; 0.5766 0.4230 0.6406; 0.5761 0.9212 0.6400; 0.1693 0.6707 0.6394; 0.6714 0.1725 0.6390; 0.0786 0.9224 0.6389; 0.1713 0.1705 0.6388; 0.0795 0.4203 0.6383; 0.4228 0.5902 0.5930; 0.8259 0.8391 0.5930; 0.3264 0.8394 0.5926; 0.4216 0.0897 0.5923; 0.9210 0.5896 0.5922; 0.9215 0.0894 0.5921; 0.8265 0.3391 0.5919; 0.3274 0.3392 0.5919; 0.6520 0.5244 0.5521; 0.5958 0.2748 0.5518; 0.0961 0.7739 0.5517; 0.6518 0.0241 0.5517; 0.5957 0.7745 0.5516; 0.1520 0.5241 0.5514; 0.1518 0.0239 0.5513; 0.0963 0.2739 0.5513; 0.8254 0.7085 0.5134; 0.3261 0.7084 0.5133; 0.4218 0.9584 0.5133; 0.4221 0.4590 0.5132; 0.9216 0.9580 0.5132; 0.9217 0.4585 0.5131; 0.8260 0.2081 0.5130; 0.3263 0.2083 0.5130; 0.5761 0.6241 0.4632; 0.6717 0.8741 0.4632; 0.6717 0.3742 0.4631; 0.5762 0.1241 0.4631; 0.0759 0.6241 0.4631; 0.1717 0.8739 0.4631; 0.1718 0.3741 0.4630; 0.0761 0.1239 0.4629; 0.4018 0.8083 0.4248; 0.3460 0.5584 0.4247; 0.8459 0.5584 0.4247; 0.9018 0.8083 0.4247; 0.3460 0.0582 0.4247; 0.4019 0.3084 0.4247; 0.9019 0.3084 0.4247; 0.8460 0.0583 0.4247; 0.5759 0.9928 0.3838; 0.5759 0.4928 0.3838; 0.6718 0.7428 0.3838; 0.6719 0.2428 0.3838; 0.1719 0.7427 0.3838; 0.0759 0.4927 0.3838; 0.1719 0.2427 0.3838; 0.0759 0.9926 0.3838; 0.4217 0.6626 0.3370; 0.8260 0.9126 0.3370; 0.4217 0.1626 0.3370; 0.3260 0.9126 0.3370; 0.8260 0.4126 0.3370; 0.9217 0.6626 0.3370; 0.3260 0.4126 0.3370; 0.9217 0.1626 0.3370; 0.5968 0.3441 0.2920; 0.6509 0.0941 0.2920; 0.5968 0.8441 0.2920; 0.6509 0.5941 0.2920; 0.0968 0.3441 0.2920; 0.0968 0.8441 0.2920; 0.1509 0.5941 0.2920; 0.1509 0.0941 0.2920; 0.4182 0.0372 0.2582; 0.8294 0.7872 0.2582; 0.4182 0.5372 0.2582; 0.3295 0.7872 0.2582; 0.8295 0.2872 0.2582; 0.9182 0.0371 0.2582; 0.3295 0.2872 0.2582; 0.9182 0.5372 0.2582", "Al": "0.5081 0.8888 0.7030; 0.5082 0.3785 0.7026; 0.2331 0.6312 0.7024; 0.7358 0.1323 0.7023; 0.2345 0.1334 0.7022; 0.0162 0.8856 0.7021; 0.0143 0.3791 0.7002; 0.7489 0.8375 0.6582; 0.5046 0.6006 0.6577; 0.2514 0.8467 0.6556; 0.9920 0.5995 0.6553; 0.9967 0.0967 0.6551; 0.4982 0.0987 0.6550; 0.7503 0.3472 0.6549; 0.2512 0.3483 0.6545; 0.7472 0.6657 0.5796; 0.4989 0.4171 0.5783; 0.4993 0.9146 0.5782; 0.2499 0.6640 0.5781; 0.9975 0.9140 0.5778; 0.7495 0.1647 0.5773; 0.9990 0.4150 0.5773; 0.2491 0.1645 0.5772; 0.7484 0.8819 0.5265; 0.4997 0.6333 0.5263; 0.2484 0.8825 0.5262; 0.9985 0.6335 0.5261; 0.7481 0.3834 0.5261; 0.4997 0.1330 0.5261; 0.9995 0.1324 0.5259; 0.2491 0.3831 0.5259; 0.7495 0.6996 0.4503; 0.4983 0.9494 0.4502; 0.2495 0.6995 0.4502; 0.4983 0.4498 0.4501; 0.9982 0.9493 0.4501; 0.9984 0.4497 0.4500; 0.7495 0.1995 0.4500; 0.2495 0.1994 0.4500; 0.7484 0.9175 0.3984; 0.4994 0.6677 0.3984; 0.2485 0.9174 0.3984; 0.4993 0.1675 0.3984; 0.7485 0.4177 0.3984; 0.9992 0.6676 0.3984; 0.2486 0.4176 0.3984; 0.9993 0.1675 0.3983; 0.7473 0.7348 0.3203; 0.5004 0.9848 0.3203; 0.5004 0.4849 0.3203; 0.2473 0.7348 0.3203; 0.7473 0.2348 0.3203; 0.0004 0.9847 0.3203; 0.0004 0.4848 0.3203; 0.2473 0.2348 0.3203; 0.4849 0.6999 0.2732; 0.7627 0.9499 0.2732; 0.4849 0.1999 0.2732; 0.2628 0.9499 0.2732; 0.7627 0.4499 0.2732; 0.9849 0.6999 0.2732; 0.9849 0.1999 0.2732; 0.2628 0.4499 0.2732"}}, "run_times": ["a crystal's r²SCAN+rVV10 relaxation in VASP, with steps from PET-MAD, 2 runs (5 to 10 atoms): 409 to 442 s each on 8 vCPUs (AMD EPYC).", "a search of the faces with the learned potential PET-MAD, 4 runs (40 to 160 atoms): 168 to 1,163 s each on 16 vCPUs (AMD EPYC).", "a film's r²SCAN+rVV10 relaxation in VASP, with steps from PET-MAD (40 atoms): 369 s on 16 vCPUs (AMD EPYC).", "a film's r²SCAN+rVV10 relaxation in VASP, with steps from PET-MAD, 4 runs (160 atoms): 1,572 to 3,181 s each on 32 vCPUs (AMD EPYC).", "a search of the dopants' sites with the learned potential PET-MAD, 6 runs (160 atoms): 223 to 414 s each on 32 vCPUs (AMD EPYC, Intel Xeon).", "a film's single points in VASP, in r²SCAN+rVV10, r²SCAN, PBEsol and the LDA, with Bader's charges by critic2, 4 runs (160 atoms): 3,594 to 4,570 s each on 32 vCPUs (AMD EPYC, Intel Xeon).", "a crystal's single points in VASP, in r²SCAN+rVV10, r²SCAN, PBEsol and the LDA, with Bader's charges by critic2 (40 atoms): 371 s on 16 vCPUs (AMD EPYC).", "a crystal's single points in VASP, in r²SCAN+rVV10, r²SCAN, PBEsol and the LDA, with Bader's charges by critic2, 2 runs (5 to 10 atoms): 185 to 297 s each on 8 vCPUs (AMD EPYC)."]}